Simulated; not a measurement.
{"material": "amorphous Ti₅₀Ta₂₆Zr₂₄ oxide", "nominal_atomic_percent": {"O": 68.05, "Ta": 8.31, "Ti": 15.97, "Zr": 7.67}, "how_its_cells_were_made": "The learned potential PET-MAD-S 1.6 cooled 6 melts of about 100 atoms (starting temperature 3600 to 4200 K) at 78 to 93 K/ps, with its pressure corrected to DFT's, to 45% of their starting temperature, and then to 300 K in a few ps. VASP, in r²SCAN+rVV10 without spin, then relaxed each glass's atoms and volume at 0 K. Springs kept the hot anions from pairing. So fast a quench leaves more disorder than a real glass has, and the composition may really crystallise or unmix.", "cell": "Number 2 of 6. One cell's values scatter about the glass's.", "atoms_in_the_cell": {"O": 68, "Ta": 8, "Ti": 16, "Zr": 8}, "structure": {"method": "A learned potential's quench, last relaxed in r²SCAN+rVV10 by our DFT code.", "cubic_cell_side_angstrom": 10.656, "positions_angstrom": {"O": [[0.74, 8.05, 1.23], [8.53, 3.96, 0.59], [3.96, 4.83, 1.57], [9.68, 5.92, 1.78], [2.1, 6.85, 3.73], [6.74, 5.77, 1.15], [0.49, 8.8, 3.45], [4.81, 5.73, 9.48], [4.46, 1.22, 4.36], [10.29, 6.84, 10.05], [0.5, 3.55, 0.68], [2.24, 6.76, 8.39], [5.92, 9.26, 10.63], [3.17, 8.96, 2.76], [7.41, 3.3, 8.53], [4.05, 3.67, 8.01], [9.77, 0.83, 6.48], [5.87, 3.2, 10.45], [8.51, 8.93, 5.65], [1.57, 5.12, 6.22], [8.49, 4.17, 3.47], [4.33, 0.34, 9.91], [6.74, 1.45, 5.4], [2.6, 10.09, 0.63], [6.35, 5.09, 7.26], [1.72, 10.6, 5.09], [0.9, 2.47, 5.11], [4.93, 1.25, 1.76], [9.19, 4.13, 6.28], [8.64, 6.79, 7.03], [8.54, 9.68, 1.45], [5.95, 3.33, 2.75], [7.46, 5.82, 9.37], [3.03, 2.72, 0.62], [2.79, 3.24, 3.27], [1.78, 4.82, 9.64], [10.09, 6.41, 4.5], [7.86, 7.5, 3.27], [3.79, 8.56, 5.48], [1.33, 8.8, 9.62], [4.94, 5.96, 3.81], [3.01, 1.85, 6.24], [1.76, 5.97, 1.42], [0.0, 10.58, 1.04], [5.42, 7.81, 1.75], [6.17, 10.0, 2.78], [5.03, 3.72, 5.5], [8.06, 7.68, 0.33], [7.07, 0.71, 9.66], [1.2, 3.23, 7.81], [10.17, 2.18, 2.61], [0.62, 4.56, 3.1], [4.12, 8.98, 8.5], [7.1, 5.93, 5.06], [5.13, 0.86, 7.54], [3.9, 6.19, 6.74], [9.59, 2.05, 9.67], [7.28, 10.27, 7.27], [1.44, 1.11, 9.05], [2.19, 10.02, 7.45], [1.4, 8.04, 6.12], [8.4, 0.46, 3.82], [3.41, 7.45, 0.27], [1.93, 0.75, 2.72], [6.61, 8.27, 8.52], [9.71, 4.63, 8.98], [7.77, 1.61, 1.49], [9.35, 9.25, 8.74]], "Ta": [[5.83, 10.19, 8.77], [2.57, 10.32, 9.35], [2.52, 4.86, 7.85], [7.82, 2.34, 10.19], [2.11, 4.04, 1.65], [3.03, 8.1, 7.11], [8.28, 4.96, 7.68], [2.5, 1.63, 4.25]], "Ti": [[2.05, 8.77, 4.6], [7.19, 8.61, 2.03], [8.52, 7.15, 5.01], [1.74, 7.01, 10.29], [4.74, 3.04, 1.22], [0.46, 6.83, 2.78], [5.25, 5.46, 5.66], [9.66, 3.89, 2.13], [5.58, 4.28, 8.83], [8.85, 5.88, 0.05], [8.18, 8.61, 7.6], [8.26, 0.27, 5.75], [4.89, 1.92, 6.1], [0.33, 3.34, 9.45], [1.37, 9.81, 2.0], [9.23, 0.72, 2.18]], "Zr": [[0.16, 4.36, 5.13], [6.0, 7.12, 10.35], [3.64, 6.84, 2.35], [6.77, 5.2, 3.01], [1.14, 1.1, 6.9], [6.4, 1.34, 3.31], [4.53, 9.94, 1.32], [9.85, 8.84, 10.62]]}}, "density": {"method": "The volume that VASP's r²SCAN+rVV10 gave after the learned potential's quench.", "known_error": "It was 4% from the measured density (root mean square) in 45 oxide glasses and dense films.", "g_per_cm3": 5.53}, "thermal_conductivity": {"method": "Calculated by the harmonic theory of Allen and Feldman, in r²SCAN+rVV10 without spin, by our plane-wave PAW DFT code. That relaxed the cell's atoms again at its volume, to 0.003 eV/Å, and found its force constants by perturbation theory, at 500 eV and Γ. They were interpolated to 4×4×4 wavevectors, with the long-ranged forces of the Born charges. A mode's diffusivity sums its couplings to the others by the heat flux, and we gave that sum's delta function a Gaussian's standard deviation of 1.2 meV, which is four spacings of the lower half of the modes. The modes have Bose–Einstein statistics, and the structure is frozen at every temperature. Anharmonicity, the long free paths of sound waves, any electrons' heat and a film's interfaces are left out.", "known_error": "It usually reads low, and it failed its check on films. For about 55 bulk oxide glasses at room temperature, it gave a median 0.8 of the measured value, and 0.65 to 1.1 for eight in ten. About a quarter of those were measured as diffusivities, which we multiplied by our own heat capacities. For 19 oxide and nitride films the median was 0.8 too, but that range was 0.5 to 1.6, and it predicted the changes between one laboratory's films no better than assuming none. In–Zn and In–Ga–Zn oxides read 0.45 to 0.75, and no oxide of Hf or Zr could be checked. Other temperatures are nearly unchecked, and the cold values can be much lower still, as Si₃N₄'s was at 100 K.", "at_300_k_w_per_m_k": 0.929, "along_x_y_and_z_at_300_k_w_per_m_k": [0.894, 0.908, 0.984], "by_temperature_w_per_m_k": {"100 K": 0.409, "150 K": 0.602, "200 K": 0.747, "250 K": 0.852, "300 K": 0.929, "400 K": 1.03, "500 K": 1.08, "600 K": 1.12}}, "dielectric_response": {"method": "Perturbation theory in r²SCAN+rVV10 by our DFT code, on a shifted 2×2×2 mesh, with the ions' part from the harmonic modes at Γ. One soft mode can dominate that part in a cell.", "known_error": "These weren't themselves checked against measurements. In 356 oxide cells both constants were a median 2% above those of a method in VASP, whose static constant erred by about 25% against measured oxides. That one was 1.6 to 1.8 times too high for five of nine films with much La or Zr, and only 0.4 to 0.6 of the four highest measured constants, those of Nb₂O₅, SrTa₂O₆, LaLuO₃ and a bismuth borate.", "electronic_dielectric_constant": 5.08, "static_dielectric_constant": 24.8, "mean_born_charges_e": {"O": -2.6, "Ta": 6.45, "Ti": 5.12, "Zr": 5.4}}, "run_times": ["r²SCAN+rVV10 relaxation, perturbation theory with a field and Allen–Feldman sums in our DFT code (100 atoms): 592 s on 16 vCPUs (AMD EPYC)."]}